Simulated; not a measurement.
{"formula": "Y4Te3Se4", "space_group": "C2/m", "property": "band gap", "method": {"name": "HSE06, without phonons or spin–orbit coupling, but for the values that name the coupling", "program": "dft", "known_error": "In our tests on 150 semiconductors to which it gave 1 to 4 eV, HSE06 missed the measured gap by 0.3 eV on average, and was up to about 1 eV too narrow in ionic ones."}, "notes": ["HSE06's band edges were sought on its k-mesh, at points where the ground state's bands lie at or near their edges, and where its own levels pointed to a narrower gap. So a place that symmetry doesn't fix is usually taken from those bands, and is only rough.", "The change that spin–orbit coupling makes to the gap is from HSE06 made self-consistent with it.", "In our tests on 16 gaps under 4 eV, HSE06 with the coupling was 0.2 eV narrower than measured on average, and it can be 1 eV narrower in an ionic crystal.", "Coordinates of k are in the reciprocal axes of the conventional cell."], "structure": {"cell": {"a": 6.974, "b": 13.938, "c": 6.957, "beta": 105.62}, "sites": [["Y", "8j", 0.2404, 0.3425, 0.744], ["Te", "2a", 0, 0, 0], ["Te", "4i", 0.376, 0, 0.6265], ["Se", "4g", 0, 0.2899, 0], ["Se", "4h", 0, 0.2047, 0.5]], "relaxed_in": "r²SCAN+rVV10", "starting_structure": "a calculated one, made by putting other elements into a structure from the Materials Project or the Crystallography Open Database and relaxing it with the learned potential PET-OMat"}, "values": {"band_gap_eV": 2.07, "gap_type": "indirect", "valence_top_at": "near k = (0.36, 0, −0.4)", "conduction_bottom_at": "zone-boundary point k = (0, 0, 0.5)", "least_direct_gap_eV": 2.22, "least_direct_gap_at": "zone-boundary point k = (0, 1, 0)", "band_gap_with_spin_orbit_eV": 1.98, "least_direct_gap_with_spin_orbit_eV": 2.11}, "ground_state": {"method": "r²SCAN+rVV10", "program": "dft", "energy_above_hull_meV_per_atom": 11, "band_gap_eV": 1.59, "band_gap_with_spin_orbit_eV": 1.51, "magnetic_order": "none"}, "run_times": {"this_property": ["HSE06 single point with band energies, 2 runs (11 atoms): 23 s (36 k-points, bands at 8 k-points) and 36 s (12 k-points, bands at 2 k-points) on 16 vCPUs (AMD EPYC).", "HSE06+SOC single point with band energies (11 atoms, 12 k-points, bands at 2 k-points): 2.7 min on 16 vCPUs (AMD EPYC).", "Together these used 58 vCPU-minutes."]}}